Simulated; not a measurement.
{"material": "W(110) on TiSi₂(001) (C49 structure)", "family": "metal films on ceramics with which they would react", "design": {"metal": "W(110)", "substrate": "C49-TiSi2(001)"}, "interface": "W(110) on TiSi₂(001) (C49 structure)", "metal_structure": "bcc", "model": "A clean film on a clean face, at 0 K. It is strained to a common cell with at least six of its atoms to a layer, and never to a smaller one or a multiple of that, even where the two lattices match, so it usually meets the face at many different sites. The work of adhesion is the work to part them, or twice the metal's surface energy if that is less. The contact angle follows from it by the Young–Dupré equation.", "method": "r²SCAN+rVV10 with PAW at 450 eV, in the DFT code. The learned potential PET-MAD searched for the face's reconstruction and the film's placing, and DFT relaxed the lowest that it found, with the ceramic's lower half held and the film's outer layers rigid. There is no dipole correction. Each material's crystal and surface energy, and an insulator's band edges, were calculated once beforehand, and aren't among this design's timed runs.", "check_against_measurements": {"summary": "This method failed its check. On 45 pairs that would react, changes in the work of adhesion were 1.3 J/m² from those of liquid drops, mostly read at second hand, where 0.45 was allowed and predicting none gives 0.94. Under half of the large changes had the right sign. The drops' works were divided by 0.78, for temperature. A real drop lies on the products of its reaction, while this film lies on the unreacted crystal. The angle was not scored, and the height and any barrier are unchecked.", "properties": {}}, "work_of_adhesion_J_per_m2": 4.28, "work_to_part_J_per_m2": 4.28, "work_to_part_before_sides_relax_J_per_m2": 4.63, "work_to_part_by_PET_MAD_J_per_m2": 3.98, "given_back_as_sides_relax_J_per_m2": {"film": 0.11, "ceramic": 0.24}, "contact_angle_degrees": 85, "metal_surface_energy_J_per_m2": 3.91, "ceramic_surface_energy_mean_of_both_faces_J_per_m2": 1.88, "first_layer_above_highest_ceramic_atom_angstrom": 2.02, "first_layer_to_nearest_ceramic_atom": {"W–Ti": {"least_angstrom": 2.59, "mean_angstrom": 3.18, "film_atoms": 10, "film_atoms_near_the_least": 4, "near_means_within_angstrom": 0.35}, "W–Si": {"least_angstrom": 2.44, "mean_angstrom": 2.58, "film_atoms": 10, "film_atoms_near_the_least": 8, "near_means_within_angstrom": 0.35}}, "in_the_top_angstrom_of_a_cell_of_the_bare_face": "2 Si and 1 Ti", "area_angstrom2": 71.1, "film_principal_strains": [0.0278, -0.0204], "angle_as_laid_between_film_shortest_in_plane_bond_and_face_shortest_repeat_degrees": 28.7, "k_mesh": [4, 3, 1], "crystals": ["TiSi₂ is indexed in Cmcm, with a = 3.521 Å, b = 13.469 Å, c = 3.562 Å, as DFT relaxed it. It started from the Materials Project's entry mp-1077503, which PET-MAD relaxed first."], "structure_relaxed_by_PET_MAD": {"cell_angstrom": [[-6.07, 3.407, 0.0], [-2.672, -10.221, 0.0], [0.0, 0.0, 28.949]], "elements": ["Ti", "Ti", "Ti", "Si", "Si", "Si", "Si", "Si", "Si", "Ti", "Ti", "Ti", "Si", "Si", "Si", "Si", "Si", "Si", "Ti", "Ti", "Ti", "Si", "Si", "Si", "Si", "Si", "Si", "Ti", "Ti", "Ti", "Si", "Si", "Si", "Si", "Si", "Si", "Ti", "Ti", "Ti", "Si", "Si", "Si", "Si", "Si", "Si", "Ti", "Ti", "Ti", "Si", "Si", "Si", "Si", "Si", "Si", "W", "W", "W", "W", "W", "W", "W", "W", "W", "W", "W", "W", "W", "W", "W", "W", "W", "W", "W", "W", "W", "W", "W", "W", "W", "W", "W", "W", "W", "W", "W", "W", "W", "W", "W", "W", "W", "W", "W", "W"], "positions_angstrom": [[-3.101, -6.47, 5.693], [-2.21, -3.063, 5.693], [-1.319, 0.344, 5.693], [-7.696, -5.268, 5.5], [-6.806, -1.861, 5.5], [-5.915, 1.546, 5.5], [-4.594, -4.26, 5.622], [-3.703, -0.853, 5.622], [-5.485, -7.667, 5.622], [-6.545, -3.749, 7.372], [-5.654, -0.342, 7.372], [-7.436, -7.156, 7.372], [-2.084, -4.915, 7.392], [-1.193, -1.508, 7.392], [-2.975, -8.322, 7.392], [-5.048, -5.961, 7.321], [-4.157, -2.554, 7.321], [-3.267, 0.853, 7.321], [-3.123, -6.463, 9.174], [-2.233, -3.056, 9.174], [-1.342, 0.351, 9.174], [-7.534, -5.31, 9.174], [-6.643, -1.903, 9.174], [-5.752, 1.504, 9.174], [-4.599, -4.257, 9.174], [-3.708, -0.85, 9.174], [-5.489, -7.664, 9.174], [-6.5, -3.749, 10.907], [-5.621, -0.354, 10.924], [-7.398, -7.171, 10.96], [-2.156, -4.896, 10.912], [-1.225, -1.485, 10.939], [-3.005, -8.329, 10.936], [-5.036, -5.966, 10.935], [-4.133, -2.562, 10.962], [-3.247, 0.85, 10.958], [-3.127, -6.498, 12.638], [-2.194, -3.038, 12.681], [-1.334, 0.356, 12.7], [-7.508, -5.24, 12.693], [-6.749, -1.895, 12.677], [-5.826, 1.486, 12.742], [-4.582, -4.283, 12.741], [-3.723, -0.836, 12.762], [-5.463, -7.674, 12.75], [-6.438, -3.604, 14.439], [-5.793, -0.487, 14.442], [-7.395, -7.128, 14.369], [-2.316, -4.922, 14.558], [-1.069, -1.35, 14.752], [-2.715, -8.396, 14.655], [-4.976, -6.083, 14.702], [-3.942, -2.634, 14.496], [-3.437, 0.925, 14.551], [-2.067, -2.578, 16.665], [-4.801, -2.193, 16.761], [-4.08, -4.869, 16.728], [-3.443, -7.558, 16.826], [-7.401, -1.845, 16.785], [-6.831, -4.661, 16.75], [-6.064, -7.329, 16.759], [-5.358, -10.075, 16.776], [-8.789, -6.916, 16.776], [-5.369, 0.629, 16.727], [-1.052, -1.354, 18.968], [-3.742, -0.996, 18.977], [-3.062, -3.711, 18.976], [-2.381, -6.433, 19.006], [-6.434, -0.639, 18.978], [-5.761, -3.38, 18.991], [-5.083, -6.083, 18.999], [-4.4, -8.827, 18.987], [-7.768, -5.764, 18.993], [-7.103, -8.492, 18.986], [-2.059, -2.524, 21.214], [-4.754, -2.184, 21.214], [-4.074, -4.909, 21.214], [-3.395, -7.635, 21.214], [-7.449, -1.843, 21.214], [-6.77, -4.568, 21.214], [-6.09, -7.294, 21.214], [-5.411, -10.02, 21.214], [-8.786, -6.953, 21.214], [-5.434, 0.542, 21.214], [-1.051, -1.332, 23.449], [-3.746, -0.991, 23.449], [-3.067, -3.717, 23.449], [-2.387, -6.442, 23.449], [-6.442, -0.651, 23.449], [-5.762, -3.376, 23.449], [-5.082, -6.102, 23.449], [-4.403, -8.827, 23.449], [-7.778, -5.761, 23.449], [-7.098, -8.486, 23.449]]}, "structure_relaxed_by_DFT": {"cell_angstrom": [[-6.07, 3.407, 0.0], [-2.672, -10.221, 0.0], [0.0, 0.0, 28.949]], "elements": ["Ti", "Ti", "Ti", "Si", "Si", "Si", "Si", "Si", "Si", "Ti", "Ti", "Ti", "Si", "Si", "Si", "Si", "Si", "Si", "Ti", "Ti", "Ti", "Si", "Si", "Si", "Si", "Si", "Si", "Ti", "Ti", "Ti", "Si", "Si", "Si", "Si", "Si", "Si", "Ti", "Ti", "Ti", "Si", "Si", "Si", "Si", "Si", "Si", "Ti", "Ti", "Ti", "Si", "Si", "Si", "Si", "Si", "Si", "W", "W", "W", "W", "W", "W", "W", "W", "W", "W", "W", "W", "W", "W", "W", "W", "W", "W", "W", "W", "W", "W", "W", "W", "W", "W", "W", "W", "W", "W", "W", "W", "W", "W", "W", "W", "W", "W", "W", "W"], "positions_angstrom": [[-3.101, -6.47, 5.693], [-2.21, -3.063, 5.693], [-1.319, 0.344, 5.693], [-7.696, -5.268, 5.5], [-6.806, -1.861, 5.5], [-5.915, 1.546, 5.5], [-4.594, -4.26, 5.622], [-3.703, -0.853, 5.622], [-5.485, -7.667, 5.622], [-6.545, -3.749, 7.372], [-5.654, -0.342, 7.372], [-7.436, -7.156, 7.372], [-2.084, -4.915, 7.392], [-1.193, -1.508, 7.392], [-2.975, -8.322, 7.392], [-5.048, -5.961, 7.321], [-4.157, -2.554, 7.321], [-3.267, 0.853, 7.321], [-3.123, -6.463, 9.174], [-2.233, -3.056, 9.174], [-1.342, 0.351, 9.174], [-7.534, -5.31, 9.174], [-6.643, -1.903, 9.174], [-5.752, 1.504, 9.174], [-4.599, -4.257, 9.174], [-3.708, -0.85, 9.174], [-5.489, -7.664, 9.174], [-6.518, -3.752, 10.928], [-5.63, -0.353, 10.94], [-7.4, -7.168, 10.974], [-2.144, -4.896, 10.925], [-1.213, -1.486, 10.958], [-2.984, -8.342, 10.957], [-5.022, -5.972, 10.958], [-4.134, -2.567, 10.983], [-3.239, 0.839, 10.974], [-3.106, -6.518, 12.683], [-2.18, -3.038, 12.733], [-1.306, 0.341, 12.753], [-7.498, -5.254, 12.735], [-6.757, -1.886, 12.69], [-5.801, 1.477, 12.757], [-4.566, -4.291, 12.781], [-3.719, -0.853, 12.814], [-5.454, -7.694, 12.784], [-6.406, -3.597, 14.445], [-5.784, -0.499, 14.447], [-7.381, -7.132, 14.403], [-2.283, -4.949, 14.556], [-1.032, -1.406, 14.764], [-2.654, -8.351, 14.706], [-4.923, -6.111, 14.749], [-3.926, -2.66, 14.552], [-3.438, 0.905, 14.565], [-2.088, -2.549, 16.705], [-4.81, -2.153, 16.796], [-4.099, -4.847, 16.769], [-3.461, -7.546, 16.866], [-7.422, -1.825, 16.816], [-6.85, -4.617, 16.786], [-6.074, -7.292, 16.795], [-5.37, -10.043, 16.799], [-8.798, -6.886, 16.763], [-5.392, 0.647, 16.751], [-1.061, -1.326, 18.974], [-3.754, -0.962, 18.991], [-3.073, -3.686, 18.991], [-2.398, -6.414, 19.018], [-6.448, -0.617, 18.989], [-5.779, -3.35, 19.001], [-5.101, -6.061, 19.005], [-4.414, -8.804, 19.006], [-7.789, -5.742, 19.005], [-7.116, -8.46, 18.999], [-2.071, -2.5, 21.23], [-4.766, -2.159, 21.23], [-4.086, -4.884, 21.23], [-3.407, -7.61, 21.23], [-7.461, -1.818, 21.23], [-6.782, -4.544, 21.23], [-6.102, -7.269, 21.23], [-5.422, -9.995, 21.23], [-8.797, -6.928, 21.23], [-5.446, 0.567, 21.23], [-1.063, -1.307, 23.465], [-3.758, -0.966, 23.465], [-3.078, -3.692, 23.465], [-2.399, -6.417, 23.465], [-6.453, -0.626, 23.465], [-5.774, -3.351, 23.465], [-5.094, -6.077, 23.465], [-4.414, -8.802, 23.465], [-7.789, -5.736, 23.465], [-7.11, -8.462, 23.465]]}, "notes_on_the_results": {"warnings": ["The ceramic itself would cleave for less than the work of adhesion, at 3.76 J/m².", "By PET-MAD's energies of known phases, these two would react, by 0.12 eV an atom. This is their contact before any new phase has grown."]}, "run_times": ["search of a film's placings with PET-MAD (94 atoms): 59 s on 16 vCPUs (AMD EPYC).", "r²SCAN+rVV10 relaxation of a slab, 5 runs (40 to 94 atoms): 48 to 358 s each on 16 vCPUs (Intel Xeon)."]}